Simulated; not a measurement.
{"formula": "TiAs2O7", "space_group": "P2_1/c", "property": "refractive index and optical absorption", "method": {"name": "r²SCAN by independent particles, moved to HSE06's gap, without excitons, local fields, phonons or spin–orbit coupling", "program": "dft", "known_error": "In our tests on 54 crystals with direct gaps over 1.2 eV, it missed the refractive index measured below the gap by 3% on average, while Abbe numbers were about a quarter too high, and absorption near the edge was often only half the measured."}, "notes": ["The onsets share the error of HSE06's gap. In our tests on 35 oxides of early transition metals to which it gave over 4 eV, HSE06's gap was always wider than the measured one, mostly an edge of absorption, by 1.0 eV on average.", "Coordinates of k are in the reciprocal axes of the conventional cell.", "The remaining notes are on the crystal's structure and ground state.", "In a wide-gap oxide of Ti, V, Nb, Ta, Mo or W, the gap in r²SCAN is typically 0 to 15% below the measured edge of absorption, by our tests."], "structure": {"cell": {"a": 5.129, "b": 12.952, "c": 9.63, "beta": 120.93}, "sites": [["Ti", "4e", 0.1394, 0.1535, 0.3454], ["As", "4e", 0.2678, 0.6893, 0.5608], ["As", "4e", 0.3779, 0.0157, 0.6901], ["O", "4e", 0.031, 0.1802, 0.1261], ["O", "4e", 0.1399, 0.5344, 0.2414], ["O", "4e", 0.1832, 0.7417, 0.1787], ["O", "4e", 0.2232, 0.1151, 0.5627], ["O", "4e", 0.3153, 0.5622, 0.6305], ["O", "4e", 0.4087, 0.2252, 0.9265], ["O", "4e", 0.4819, 0.0727, 0.3796]], "relaxed_in": "r²SCAN", "starting_structure": "a measured one from the Crystallography Open Database"}, "values": {"refractive_index_at_long_wavelengths": 1.86, "electronic_permittivity": 3.45, "refractive_index_at_589_nm": 1.9, "refractive_index_at_589_nm_by_polarisation": {"along b": 1.88, "nearly perpendicular to the ab plane": 1.89, "at 6° from a": 1.93}, "birefringence_at_long_wavelengths": 0.043, "birefringence_at_589_nm": 0.048, "abbe_number": 28, "onset_of_direct_absorption_at_1_per_μm_eV": 4.96, "onset_above_band_gap_eV": 0.19, "onset_of_direct_absorption_at_10_per_μm_eV": 5.23, "direct_absorption_at_589_nm_per_μm": 0, "efficiency_of_an_ideal_solar_cell_0.5_μm_thick_by_direct_absorption_percent": 0.0}, "ground_state": {"method": "r²SCAN", "program": "dft", "energy_above_hull_meV_per_atom": 0, "magnetic_order": "none"}, "notes_on_the_results": {"notes": ["Every transition is moved up by 1.32 eV, which makes the least direct gap 4.80 eV, as in HSE06. The band gap in HSE06 is 4.77 eV, and without phonons nothing is absorbed between the two.", "The transition across r²SCAN's least direct gap, at the zone-boundary point k = (0.5, 0, −0.5), is weak: its Kane energy 2|p|²/m is 0.03 eV, as a mean over polarisations. Several states lie at each end, and the Kane energy is summed over those at one end. The first transition at that point whose mean Kane energy is 1 eV or more lies 0.62 eV higher.", "The polarisations' onsets lie close together: their spread, from where one reaches 1 per μm to where all do, is 0.03 eV.", "Up to 12 eV, the mean ε₂, smoothed, has peaks of 5.6 at 5.6 eV and 3.6 at 7.6 eV."]}, "run_times": {"this_property": ["HSE06 single point with band energies (40 atoms, 12 k-points, bands at 8 k-points): 85 s on 16 vCPUs (AMD EPYC).", "r²SCAN single point with independent-particle optics, 2 runs (40 atoms, 36 k-points): 25 s (1 k-point for the optics, 82 empty bands) and 8.0 min (138 empty bands) on 16 vCPUs (AMD EPYC).", "Together these used 2.6 vCPU-hours."]}}